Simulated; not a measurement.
{"formula": "SrCu2GeSe4", "space_group": "Ama2", "property": "point defect", "of": {"defect": "Cu on Sr's site"}, "method": {"name": "DD-RSH-CAM supercell at one k-point, with the atoms held where r²SCAN left them after a search in PBEsol, and corrected for its size", "program": "VASP 6.6.1, with our DFT code for the band gap and the permittivities, and pydefect 0.10.1 for the correction"}, "notes": ["Charges from +1 to −3 were calculated, in a supercell of 48 atoms whose images lie 10.8 Å apart. There, at one mean-value k-point, away from Γ, VASP relaxed 20 defect structures with PBEsol, and then, with r²SCAN, the best at each charge that the defect held. A relaxation stops, often at its first step in the second functional, once it is predicted to gain under 4 meV more in the first or 8 meV in the second, and that gain is counted. One that runs out of steps may have up to 50 meV left. The size correction (after Kumagai and Oba) uses a static permittivity of 11.5 to 12.7 by axis.", "The remaining notes are on the crystal's structure and ground state.", "r²SCAN puts Cu's and Ag's filled d levels too high, so such a compound's gap is typically 0.6 to 1.1 eV too narrow, and can close."], "caution": "Some of these results are doubtful; see the notes after them.", "values": {"stable_charges": null, "transition_levels": null}, "structure": {"cell": {"a": 10.763, "b": 10.816, "c": 6.57}, "sites": [["Sr", "4a", 0, 0, 0], ["Cu", "8c", 0.1301, 0.2189, 0.4054], ["Ge", "4b", 0.25, 0.3536, 0.903], ["Se", "4b", 0.25, 0.0522, 0.2451], ["Se", "4b", 0.25, 0.3934, 0.2587], ["Se", "8c", 0.0765, 0.2471, 0.7589]], "relaxed_in": "r²SCAN", "starting_structure": "a calculated one from the Materials Project"}, "ground_state": {"method": "r²SCAN", "program": "our DFT code", "energy_above_hull_meV_per_atom": 12, "magnetic_order": "none"}, "notes_on_the_results": {"notes": ["VASP then ran DD-RSH-CAM on four of the defect's structures and on the perfect cell, with the atoms held. Those are the states that were stable in r²SCAN or might become so, with any other spin that lay lowest in PBEsol but that neither of the two could hold, and the hybrid hasn't tested any other charge. The valence-band top is the perfect cell's highest level, moved by r²SCAN's step from its k-point to the true top, and the gap of 2.2 eV is DD-RSH-CAM's by our DFT code. DD-RSH-CAM's share of exact exchange falls from 100% at short range to 12% at long range, which is the inverse of the crystal's electronic permittivity, and is half way between at 0.4 Å. In our tests DD-RSH-CAM gives Cu₂O its measured gap, but makes those of CuCl, CuBr and CuI 0.5 to 0.8 eV too wide.", "Its levels in DD-RSH-CAM aren't settled, since at a charge of 0 a carrier has a wide orbital, which in so small a cell gains up to 0.2 eV too much by exchange with itself.", "Counting from the valence-band top, the study from r²SCAN's energies, in HSE06's gap of 1.7 eV, has (0/−1) shallow, about 0.09 eV from the valence-band top by a hydrogen-like model.", "These further numbers aren't settled. By DD-RSH-CAM's own states, at +1, 0, −1 and −3, (0/−1) lies 0.38 eV above the valence-band top. The energy of so spread a hole depends on the cell. At its one k-point, the perfect crystal's highest filled level lies 0.18 eV below the valence-band top, and the hole gains up to 0.21 eV by exchange with itself."], "on_the_method": {"known_error": "This sort of defect wasn't checked systematically, but donors' levels deeper than 0.1 eV were 0.4 eV from measured ones on average, and anion vacancies' 0.2 eV."}}, "run_times": {"this_property": ["Our DFT code, r²SCAN DFPT permittivity and Born charges with their ground state (16 atoms, 75 k-points, 320-point k-mesh for the density and further k-points of its own for the field's response): 3.0 min on 16 vCPUs (AMD EPYC).", "Our DFT code, RPA@r²SCAN dielectric matrix at one q-point with its ground state (16 atoms, 3 k-points, 1,595 empty bands, 150 eV screening cutoff): 55 s on 16 vCPUs (AMD EPYC).", "Our DFT code, DD-RSH-CAM single point (16 atoms, 63 k-points): 5.5 min on 16 vCPUs (Intel Xeon).", "Our DFT code, DD-RSH-CAM's screened stand-in single point with band energies (16 atoms, 63 k-points, bands at 3 k-points): 5.1 min on 16 vCPUs (AMD EPYC).", "Our DFT code, r²SCAN single point (16 atoms, 32 k-points): 11 s on 4 vCPUs (Intel Xeon 6975P-C).", "Our DFT code, HSE06 single point with band energies (16 atoms, 63 k-points, bands at 3 k-points): 6.8 min on 16 vCPUs (Intel Xeon).", "Our DFT code, r²SCAN single point with band energies (16 atoms, 63 k-points, bands at 4 k-points): 29 s on 4 vCPUs (Intel Xeon).", "Our DFT code, r²SCAN DFPT Γ-point phonons, permittivity and Born charges with their ground state (16 atoms, 75 k-points, 320-point k-mesh for the density and further k-points of its own for the field's response): 8.2 min on 16 vCPUs (AMD EPYC).", "pydefect, finite-size charge corrections, 23 runs: 2 to 4 s each on 4 vCPUs, summing to 57 s.", "Its runs, timed or not, include those on the perfect crystal, and the semilocal search for the defect's structures."]}}